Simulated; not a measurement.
{"formula": "TlIn2NpI6", "space_group": "R3", "property": "orbital make-up of the electronic states", "method": {"name": "r²SCAN+U (U = 1 eV on Np), with Löwdin's projections of the states", "program": "dft", "known_error": "We haven't tested it with a U on an f shell, and without a U another choice of orbitals often changes a share by 10 to 60% of itself, and typically moves a centre by 0.1 eV, or by 0.3 for an early metal's d and 0.7 for a metal's p."}, "notes": ["The DFT code projects the states on free atoms' orbitals, made orthogonal by Löwdin's method, and our own script averages over energy, so counts and shares are approximate.", "A shell's centre is the mean energy of the middle 80% of its filled states, over all its element's atoms, and its marks are the means around their 10% and 90% points. Its count includes its share of the bonds, so a formally empty shell has one too.", "Energies are from the valence-band top, and states are counted down to −12 eV, or −17 for Tl 6s, Tl 6p, In 5s, In 5p, Np 6d and I 5p. A shell may have gaps between its marks, so its centre is a mean and needn't be a level. Weight in a distant band can pull a mark far out, and the centre too.", "The U lowers the filled states of the shell that it acts on and raises the empty ones, so these figures depend on its size.", "In reality the 5f states of Np are much changed by spin–orbit coupling and by correlation, which are left out, so their figures are only a rough guide.", "The shares of the highest filled and the lowest empty state are means over any states that are degenerate with them. Those within 0.3 eV can differ, since a flatter band nearby can outweigh that state.", "The rest of the states lies in shells that aren't named, such as most elements' outer s, or in no orbital, as between the atoms. Most metals' empty p shells aren't projected on, so their neighbours' counts and shares take in part of that weight.", "The d shell of Np is wide enough to take in part of the neighbours' states, so its weight in the filled states can be too high.", "These states are calculated without spin–orbit coupling, which would split I 5p, In 5p and Tl 6p.", "The remaining notes are on the crystal's structure and ground state.", "The ground state's moments on neptunium are the spins alone, without the orbital moments that spin–orbit coupling brings. The real moments on neptunium, and their order, may be quite different, or they may vanish.", "r²SCAN+U can choose the wrong magnetic order, or give one to a crystal that really has none."], "caution": "The crystal's structure or ground state is in some doubt; see the notes after the results.", "structure": {"cell": {"a": 8.63, "c": 22.371}, "sites": [["Tl", "3a", 0, 0, 0], ["In", "3a", 0, 0, 0.1956], ["In", "3a", 0, 0, 0.7069], ["Np", "3a", 0, 0, 0.5096], ["I", "9b", -0.0004, 0.7159, 0.5989], ["I", "9b", 0.0561, 0.3438, 0.0999]], "relaxed_in": "r²SCAN+U (U = 1 eV on Np)", "starting_structure": "a calculated one from the Alexandria database"}, "values": {"filled_shells": {"Tl 6s": {"electrons_per_atom": 2.0, "centre_eV": -4.65, "lower_mark_eV": -5.3, "upper_mark_eV": -1.3}, "Tl 6p": {"electrons_per_atom": 0.9, "centre_eV": null, "lower_mark_eV": null, "upper_mark_eV": -1.5}, "In 5s": {"electrons_per_atom": 2.0, "centre_eV": -2.79, "lower_mark_eV": -4.4, "upper_mark_eV": -0.4}, "In 5p": {"electrons_per_atom": 0.9, "centre_eV": null, "lower_mark_eV": null, "upper_mark_eV": -1.4}, "Np 6d": {"electrons_per_atom": 1.8, "centre_eV": null, "lower_mark_eV": null, "upper_mark_eV": -1.3}, "Np 5f": {"electrons_per_atom": 4.2, "centre_eV": -0.91, "lower_mark_eV": -1.9, "upper_mark_eV": -0.5}, "I 5p": {"electrons_per_atom": 5.3, "centre_eV": -2.05, "lower_mark_eV": -3.3, "upper_mark_eV": -1.0}}, "shares_within_0.3_eV_of_the_valence_band_top_percent": {"I 5p": 50, "In 5s": 31, "Np 5f": 11, "Np 6d": 3, "In 5p": 2, "Tl 6s": 1, "Tl 6p": 1, "the rest": 1}, "shares_within_0.3_eV_of_the_conduction_band_bottom_percent": {"Np 5f": 94, "I 5p": 2, "In 5p": 1, "Tl 6p": 1, "the rest": 1}, "shares_of_the_highest_filled_state_percent": {"I 5p": 47, "In 5s": 35, "Np 5f": 8, "Np 6d": 5, "Tl 6p": 2, "In 5p": 2, "the rest": 1}, "shares_of_the_lowest_empty_state_percent": {"Np 5f": 93, "Tl 6p": 2, "I 5p": 1, "In 5p": 1, "the rest": 2}, "other_spins_edge_below_the_valence_band_top_eV": 0.09, "other_spins_edge_above_the_conduction_band_bottom_eV": 0.68, "top_and_bottom_have_opposite_spins": false}, "ground_state": {"method": "r²SCAN+U", "program": "dft", "energy_above_hull_meV_per_atom": 31, "magnetic_order": "ferromagnetic", "kind_of_order_is_decided_in_this_method": false}, "notes_on_the_results": {"notes": ["Part of Tl 6p lies far down, among the s bands, which pull its lower mark down to −12.2 eV, and can pull its centre too, which comes out at −3.97 eV, so neither is given as a value.", "Part of In 5p lies far down, among the s bands, which pull its lower mark down to −12.2 eV, and can pull its centre too, which comes out at −3.55 eV, so neither is given as a value.", "Part of Np 6d lies far down, among the s bands, which pull its lower mark down to −12.1 eV, and can pull its centre too, which comes out at −3.47 eV, so neither is given as a value.", "The remaining notes are on the crystal's structure and ground state.", "The magnetic order is undecided, since the lowest states are too close to rank with confidence. The spins lie 8.6 Å or more apart and hardly couple, so they would be paramagnetic at all but the lowest temperatures.", "The electrons with a U may settle in several states, and this is the lowest that a search found in this cell."]}, "run_times": {"this_property": ["r²SCAN+U single point with density of states (10 atoms, 4×4×4 k-mesh, 8×8×8 k-mesh for the density of states, spin-polarised): 2.5 min on 16 vCPUs (Intel Xeon)."]}}